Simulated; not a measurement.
{"formula": "Mg4IrPdGe2", "space_group": "P-6m2", "property": "electric field gradients and quadrupole couplings", "method": {"name": "r²SCAN", "program": "our DFT code", "known_error": "These runs use's own PAW data, which differ from the ground state's."}, "notes": ["The gradients are for atoms at rest. Vzz is the tensor's principal value of largest size. A coupling is the size of eQVzz/h, for the isotope's tabulated quadrupole moment Q (Stone, IAEA, INDC(NDS)-0833, 2021). A site's number counts its element's sites in the structure's order.", "Spin–orbit coupling is left out, which can move the gradients at and beside Ir. In our tests it moved some heavy elements' by next to nothing, and Bi's in Bi₂Se₃ by over half."], "caution": "Some of these results are doubtful; see the notes after them.", "structure": {"cell": {"a": 4.328, "c": 8.626}, "sites": [["Mg", "2g", 0, 0, 0.3297], ["Mg", "2h", "1/3", "2/3", 0.1615], ["Ir", "1a", 0, 0, 0], ["Pd", "1d", "1/3", "2/3", 0.5], ["Ge", "1e", "2/3", "1/3", 0], ["Ge", "1f", "2/3", "1/3", 0.5]], "relaxed_in": "r²SCAN", "starting_structure": "a calculated one from the Open Quantum Materials Database"}, "values": {"sites": {"Mg1": {"Vzz_1e21_V_per_m2": -0.93, "asymmetry": 0.0, "isotope": "25Mg", "quadrupole_coupling_size_MHz": 4.45, "highest_NQR_line_MHz": 1.34}, "Mg2": {"Vzz_1e21_V_per_m2": 0.57, "asymmetry": 0.0, "isotope": "25Mg", "quadrupole_coupling_size_MHz": 2.75, "highest_NQR_line_MHz": 0.825}, "Ir": {"Vzz_1e21_V_per_m2": 4.82, "asymmetry": 0.0, "Vzz_axis": "along c", "isotope": "191Ir", "quadrupole_coupling_size_MHz": 95.2, "highest_NQR_line_MHz": 47.6}, "Pd": {"Vzz_1e21_V_per_m2": 4.69, "asymmetry": 0.0, "isotope": "105Pd", "quadrupole_coupling_size_MHz": 74.8, "highest_NQR_line_MHz": 22.5}, "Ge1": {"Vzz_1e21_V_per_m2": 20.2, "asymmetry": 0.0, "isotope": "73Ge", "quadrupole_coupling_size_MHz": 95.8, "highest_NQR_line_MHz": 16.0}, "Ge2": {"Vzz_1e21_V_per_m2": 13.0, "asymmetry": 0.0, "isotope": "73Ge", "quadrupole_coupling_size_MHz": 61.8, "highest_NQR_line_MHz": 10.3}}}, "ground_state": {"method": "r²SCAN", "program": "our DFT code", "energy_above_hull_meV_per_atom": 22, "magnetic_order": "none"}, "notes_on_the_results": {"notes": ["At Ir, a coarser mesh of k-points changes the gradient by 20%.", "By Löwdin's projections in our DFT code, Ir's d orbitals hold 8.47 electrons, and dxy + dx²−y² − (dxz + dyz)/2 − dz² is −0.05, with z along the axis of Vzz. These counts move charge from anions to cations, so they compare only between sites with like neighbours, and to about 0.03 electron. A positive imbalance makes Vzz more positive, but uneven p orbitals, which aren't counted, often outweigh it.", "The gradient at Pd is what is left of large parts that cancel. In our repeats of gradients over 0.3 × 10²¹ V/m² that passed our other checks, our DFT code's and VASP's sizes differed by over a quarter at 3 of 36 sites of Pd.", "The gradient at Ir is less sure than the known error says.", "At Mg1, Mg2, Pd, Ge1 and Ge2, a coarser mesh of k-points may change the gradient by up to a quarter, or by 0.04 × 10²¹ V/m² where it is small."]}, "run_times": {"this_property": ["Our DFT code, r²SCAN single point with electric field gradients (8 atoms, 3,610 k-points): 2.1 min on 4 vCPUs (Intel Xeon).", "Our DFT code, r²SCAN single point with electric field gradients on a coarser k-mesh as a check (8 atoms, 1,800 k-points): 42 s on 4 vCPUs (Intel Xeon).", "Our DFT code, r²SCAN single point (8 atoms, 864 k-points): 29 s on 4 vCPUs (AMD EPYC).", "Together these used 13 vCPU-minutes."]}}